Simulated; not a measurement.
{"formula": "CaGa2As2O7", "space_group": "R32", "property": "Seebeck coefficient against doping and temperature", "of": {"carriers": "electrons"}, "method": {"name": "Boltzmann equation at a constant relaxation time, on HSE06's bands with spin–orbit coupling, as our own script fitted them to its levels and r²SCAN's", "program": "The DFT code and BoltzTraP2 26.3.1", "known_error": "In our only tests with gaps over 1 eV in r²SCAN, on three oxides and TiCoSb, whose gaps reach 2.2 eV, it fell short of all 14 measured coefficients, typically by a third."}, "notes": ["BoltzTraP2 interpolated the bands from 110 k-points that symmetry leaves distinct, and misses further points near the edges by about 1 meV.", "Each mass is that of one parabolic band with as many electrons and the same conductivity or Seebeck coefficient.", "While one sign of carrier conducts, the coefficient depends on how the relaxation time changes with energy, and not on its length. The second set of values has scattering in proportion to the density of states, which in doped crystals missed measurements by more, nearly always falling short, and sometimes had the wrong sign.", "The highest power factor is sought among the dopings of 10¹⁷ to 10²¹ per cm³ that give the coefficient the carriers' own sign, and leave the Fermi level within 0.5 eV of the gap.", "Doping only moves the Fermi level in the static crystal's bands, which is crude at 10²¹ per cm³. Phonon drag and polarons are left out, and whether the crystal can be so doped or so heated isn't calculated.", "The remaining notes are on the crystal's structure and ground state.", "The gap in r²SCAN is typically 20 to 30% too narrow, by our tests."], "caution": "Some of these results are doubtful; see the notes after them.", "values": {"net_doping_per_cm3": [1e+18, 1e+19, 1e+20, 1e+21], "seebeck_coefficient_microvolt_per_K": {"300 K": [-655, -457, -259, -74], "600 K": [-712, -514, -316, -119], "900 K": [-741, -543, -344, -144]}, "seebeck_coefficient_with_scattering_by_density_of_states_microvolt_per_K": {"300 K": [-646, -448, -250, -64], "600 K": [-699, -500, -302, -102], "900 K": [-725, -526, -328, -126]}, "seebeck_coefficient_by_axis_microvolt_per_K": {"a": {"300 K": [-655, -457, -259, -73], "600 K": [-712, -514, -315, -118], "900 K": [-740, -542, -343, -143]}, "c": {"300 K": [-688, -490, -294, -125], "600 K": [-808, -610, -413, -226], "900 K": [-861, -663, -464, -263]}}, "conductivity_over_relaxation_time_1e18_per_ohm_m_s": {"300 K": [0.018, 0.18, 1.8, 17], "600 K": [0.016, 0.16, 1.6, 15], "900 K": [0.015, 0.15, 1.5, 13]}, "conductivity_over_relaxation_time_by_axis_1e18_per_ohm_m_s": {"a": {"300 K": [0.027, 0.27, 2.7, 25], "600 K": [0.025, 0.25, 2.4, 22], "900 K": [0.022, 0.22, 2.2, 20]}, "c": {"300 K": [0.00016, 0.0017, 0.017, 0.23], "600 K": [0.00025, 0.0025, 0.026, 0.34], "900 K": [0.00037, 0.0037, 0.038, 0.47]}}, "fermi_level_above_the_conduction_band_bottom_eV": {"300 K": [-0.14, -0.08, -0.02, 0.09], "600 K": [-0.33, -0.21, -0.08, 0.08], "900 K": [-0.53, -0.35, -0.17, 0.05]}, "conductivity_mass_in_electron_masses": {"300 K": [1.6, 1.6, 1.6, 1.7], "600 K": [1.7, 1.7, 1.7, 1.9], "900 K": [1.9, 1.9, 1.9, 2.1]}, "seebeck_mass_in_electron_masses": {"300 K": [3.5, 3.5, 3.4, 2.5], "600 K": [2.7, 2.7, 2.7, 2.2], "900 K": [2.3, 2.3, 2.2, 1.9]}, "highest_power_factor_over_relaxation_time_1e10_W_per_m_K2_s": {"300 K": 14, "600 K": 25, "900 K": 30}, "doping_at_that_power_factor_per_cm3": {"300 K": 3e+20, "600 K": 5e+20, "900 K": 6e+20}, "seebeck_coefficient_at_that_power_factor_microvolt_per_K": {"300 K": -171, "600 K": -177, "900 K": -188}, "gap_of_these_bands_eV": 5.3}, "structure": {"cell": {"a": 5.174, "c": 23.58}, "sites": [["Ca", "3a", 0, 0, 0], ["Ga", "6c", 0, 0, 0.425], ["As", "6c", 0, 0, 0.2317], ["O", "3b", 0, 0, 0.5], ["O", "18f", 0.0264, 0.3103, 0.2704]], "relaxed_in": "r²SCAN", "starting_structure": "a calculated one from the Open Quantum Materials Database"}, "ground_state": {"method": "r²SCAN", "program": "dft", "energy_above_hull_meV_per_atom": 21, "magnetic_order": "none"}, "notes_on_the_results": {"notes": ["The bands are r²SCAN's, corrected by a fit to HSE06's own levels at 35 k-points. Near the edges the fit misses a point that is left out of it by about 2 meV, on average.", "The bands have a gap of 5.30 eV, against a gap of 4.40 eV in r²SCAN with spin–orbit coupling.", "Within 0.3 eV of their bottom, the conduction bands have minima at a point near k = (0.33, 0.35, 0.2) (2 valleys). Here k is in the reciprocal axes of the conventional cell. Valleys with a barrier of under 15 meV between them count as one.", "The values without an axis are for grains of all orientations side by side. It can conduct under 5% as well along c as it does at best, so the coefficient there is of little use."]}, "run_times": {"this_property": ["r²SCAN+SOC single point with band energies, 3 runs (12 atoms, 49 k-points): from 9 s (bands at 9 k-points) to 42 s (bands at 124 k-points) on 16 vCPUs (AMD EPYC), summing to 66 s.", "r²SCAN+SOC single point with band energies (12 atoms, 49 k-points, bands at 5 k-points): 22 s on 4 vCPUs (AMD EPYC).", "Gaussian-process model of a hybrid's correction to the bands, 3 runs: 1 s each on 4 vCPUs (Intel Xeon), summing to 3 s.", "HSE06+SOC single point with band energies, 2 runs (12 atoms, 25 k-points, light settings): 2.6 min (bands at 12 k-points) and 4.9 min (bands at 18 k-points) on 16 vCPUs (AMD EPYC).", "BoltzTraP2, band interpolation and Boltzmann transport (12 atoms, 14 bands, 110 irreducible k-points): 6 s on 4 vCPUs (Intel Xeon).", "BoltzTraP2, band interpolation and search for valleys (12 atoms, 14 bands, 110 irreducible k-points): 2 s on 4 vCPUs (Intel Xeon).", "Together these used 2.3 vCPU-hours."]}}